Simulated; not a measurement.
{"formula": "Sc2MgPd4Al", "space_group": "P4/mmm", "property": "relaxed structure and formation energy", "method": {"name": "r²SCAN", "program": "dft", "known_error": "On alloys and other crystals with few anions or none in our tests, it missed measured formation enthalpies by 0.05 eV per atom and volumes by 1.5% on average. Its competing phases and elements may have used any of our builds. Put on one zero, their energies agreed within 0.13 meV per atom in nine of ten, but about one magnetic run in fifty ended in another state."}, "notes": ["A learned potential took the relaxation's first steps, and DFT finished it. No distortion of lower symmetry was looked for, except any that an order of spins or orbitals brings, so the crystal may be unstable against one.", "The hull is built from a list of measured and predicted phases of these elements, in the same method. Most of those were relaxed by a learned potential and then loosely by DFT, which in a few left the potential's cell as it was.", "In our tests the cohesive energies of 22 transition metals missed by 0.4 eV per atom on average, and a compound carries its elements' errors in proportion.", "The states at the Fermi level are averaged over about 0.1 eV.", "A label such as Sc1 counts that element's sites, in the structure's order.", "The formation energy is relative to hcp Sc (ferromagnetic in r²SCAN, unlike the real metal; the moments lower that metal by about 40 meV per Sc atom), hcp Mg, fcc Pd (ferromagnetic in r²SCAN, unlike the real metal; the moments lower that metal by about 10 meV per Pd atom) and fcc Al.", "Our list of phases has no other structure of this formula, so none was compared."], "structure": {"cell": {"a": 4.531, "c": 6.386}, "sites": [["Sc", "1a", 0, 0, 0], ["Sc", "1d", 0.5, 0.5, 0.5], ["Mg", "1b", 0, 0, 0.5], ["Pd", "4i", 0, 0.5, 0.2416], ["Al", "1c", 0.5, 0.5, 0]], "relaxed_in": "r²SCAN", "before_relaxation": {"source": "a calculated one from the Open Quantum Materials Database", "space_group": "P4/mmm", "cell": {"a": 4.536, "c": 6.438}, "sites": [["Sc", "1a", 0, 0, 0], ["Sc", "1d", 0.5, 0.5, 0.5], ["Mg", "1b", 0, 0, 0.5], ["Pd", "4i", 0, 0.5, 0.2425], ["Al", "1c", 0.5, 0.5, 0]]}}, "values": {"formation_energy_eV_per_atom": -0.895, "energy_above_hull_meV_per_atom": 3, "cohesive_energy_eV_per_atom": 4.62, "band_gap_eV": 0.0, "states_at_fermi_level_per_eV_per_atom": 0.51, "unenhanced_sommerfeld_coefficient_mJ_per_K2_per_mol_of_atoms": 1.2, "density_g_per_cm3": 7.18, "volume_Å3_per_atom": 16.39, "magnetic_order": "none", "dimensions_of_bonding": 3, "is_polar": false, "nearest_neighbours_Å": {"Pd–Al": 2.74, "Sc–Pd": 2.74, "Mg–Pd": 2.8}, "neighbours": {"Sc1": "8 Pd at 2.74 Å, 2 Mg at 3.19 Å and 4 Al at 3.20 Å", "Sc2": "8 Pd at 2.80 Å, 2 Al at 3.19 Å and 4 Mg at 3.20 Å", "Mg": "8 Pd at 2.80 Å and 6 Sc (2 at 3.19 and 4 at 3.20 Å)", "Pd": "4 Sc (2 at 2.74 and 2 at 2.80 Å), 2 Al at 2.74 Å, 2 Mg at 2.80 Å and 5 Pd (1 at 3.09 and 4 at 3.20 Å)", "Al": "8 Pd at 2.74 Å and 6 Sc (2 at 3.19 and 4 at 3.20 Å)"}, "lowest_mixture_of_other_formulas": [{"formula": "ScPd2Al", "space_group": "Fm-3m", "share_of_atoms": 0.5, "formation_energy_eV_per_atom": -0.965, "structure_is_from": "the Materials Project"}, {"formula": "ScMgPd2", "space_group": "Fm-3m", "share_of_atoms": 0.5, "formation_energy_eV_per_atom": -0.831, "structure_is_from": "the Materials Project"}], "energy_above_that_mixture_meV_per_atom": 3}, "notes_on_the_results": {"notes": ["The relaxed crystal is itself among the listed phases, one from OQMD.", "No lower state came from starting with parallel or opposed spins."]}, "run_times": {"relaxation_and_ground_state": ["The learned potential PET-MAD, first guess at the structure, which DFT may not use (8 atoms): 9 s on 4 vCPUs (AMD EPYC).", "r²SCAN single point, 9 runs: from 6 s (8 atoms, 256 k-points, light settings) to 49 s (16 atoms, 128 k-points, spin-polarised, light settings) on 4 vCPUs (AMD EPYC), summing to 2.5 min.", "r²SCAN single point, 2 runs (16 atoms, 128 k-points, spin-polarised, light settings): 10 to 11 s each on 16 vCPUs (AMD EPYC).", "r²SCAN relaxation (8 atoms, 256 k-points, 4 steps): 13 s on 4 vCPUs (AMD EPYC).", "r²SCAN single point with band energies (8 atoms, 360 k-points, bands at 165 k-points): 16 s on 4 vCPUs (AMD EPYC).", "Together these used 18 vCPU-minutes."]}}